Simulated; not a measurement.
{"formula": "La8Co2Pt3", "space_group": "C2/m", "property": "magnetic ground state among collinear orders", "method": {"name": "r²SCAN", "program": "dft", "known_error": "On metals of V to Ni other than oxides and halides in our tests, it told rightly whether a magnet has a net moment or is an antiferromagnet in 82 of 96, made strong magnets' net moments 14% too large on average, and gave moments to 13 of 22 that have no magnetic order. Its competing phases and elements may have used any of our builds. Put on one zero, their energies agreed within 0.13 meV per atom in nine of ten, but about one magnetic run in fifty ended in another state."}, "notes": ["The values leave out spin–orbit coupling.", "r²SCAN puts the magnetic metals Cr, Fe and Co too low in energy beside many of their compounds, so one that has been made can seem unstable, most of all where that element is among its competing phases."], "values": {"magnetic_order": "none", "kind_of_order_is_decided_in_this_method": true, "net_moment_μB_per_formula_unit": 0.0}, "structure": {"cell": {"a": 14.551, "b": 8.391, "c": 7.047, "beta": 109.43}, "sites": [["La", "4i", 0.1249, 0, 0.7386], ["La", "4i", 0.3648, 0, 0.2806], ["La", "8j", 0.133, 0.2418, 0.2665], ["Co", "4i", 0.2534, 0, 0.5027], ["Pt", "2a", 0, 0, 0], ["Pt", "4h", 0, 0.2526, 0.5]], "relaxed_in": "r²SCAN", "starting_structure": "a calculated one from the Alexandria database"}, "ground_state": {"method": "r²SCAN", "program": "dft", "energy_above_hull_meV_per_atom": 113}, "notes_on_the_results": {"notes": ["No lower state came from starting with parallel or opposed spins."]}}